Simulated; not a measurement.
{"series": "dissociative adsorption, as the crystal changes (reaction: CBr₄(g) → CBr₃* + Br*; face: (111)A-2×2; cover of the other sites: none; site: two bonded surface atoms)", "what_changes": "the crystal", "about": "These values are gathered from the members' own records, and the series may have further members that aren't given here. A pair of members is compared in the methods that have both. The methods disagree on it if two put it in opposite orders, each by more than any stated margin, and it's otherwise too close to tell if one is within that margin. Signs are counted likewise. A percentage is null where the mean size is within the margin. Agreement between methods doesn't show that they're right.", "quantities": [{"quantity": "the barrier from the lowest earlier minimum on the surface to the saddle, in eV", "methods_and_checks": ["Plane-wave PAW DFT on slabs in the DFT code, with no zero-point terms. A learned potential proposed the structures, r²SCAN+rVV10 converged them, and any other method is a single point on those. This sort of step missed our check against measurements. Against 3 measured activation energies of hydrides' and HCl's sticking on Si(001) and Ge(001), with zero-point terms added and the lowest of our mechanisms for each, r²SCAN+rVV10 was off by 0.33 eV on average (98% of their mean size), and too low in each. On the same structures the error was 0.26 eV (77%) in HSE06-D3(BJ), 0.21 eV (62%) in rev-vdW-DF2, 0.19 eV (57%) in RPBE. An apparent activation energy of sticking is only a rough measure of the saddle's energy from the gas. RPBE has no dispersion term, so can put a state that dispersion binds, as it does a large adsorbed molecule, far too high. The methods' agreement is therefore also counted without it."], "members": [{"member": "GaAs, at two bonded surface atoms (bare Ga and bare As)", "note": "Its own record lists a doubt. One of its states has partly filled levels, and so no true spin state. Its reaction energy is for the product in which CBr₃ goes to the Ga atom and Br to the As atom, and its other values are for a path on which CBr₃ goes to the As atom and Br to the Ga atom.", "r²SCAN+rVV10": 0.26, "HSE06-D3(BJ)": 0.53, "rev-vdW-DF2": 0.21, "RPBE": 0.16}, {"member": "InP, at two bonded surface atoms (bare In and bare P)", "note": "Its own record lists a doubt.", "r²SCAN+rVV10": 0.29, "HSE06-D3(BJ)": 0.62, "rev-vdW-DF2": 0.26, "RPBE": 0.28}], "agreement": {"margin": 0.03, "all methods but RPBE": {"on_each_member's_sign": {"agree": 2, "disagree": 0}, "on_each_pair's_order": {"agree": 0, "disagree": 0, "too_close_to_tell": 1}}, "all methods": {"on_each_member's_sign": {"agree": 2, "disagree": 0}, "on_each_pair's_order": {"agree": 0, "disagree": 0, "too_close_to_tell": 1}}, "HSE06-D3(BJ) against r²SCAN+rVV10": {"on_each_member's_sign": {"agree": 2, "disagree": 0}, "on_each_pair's_order": {"agree": 0, "disagree": 0, "too_close_to_tell": 1}, "mean_difference": 0.3, "mean_absolute_difference_as_percent_of_the_mean_size": 109.1, "mean_absolute_difference_in_changes_between_members_as_percent_of_their_mean_size": null}, "rev-vdW-DF2 against r²SCAN+rVV10": {"on_each_member's_sign": {"agree": 2, "disagree": 0}, "on_each_pair's_order": {"agree": 0, "disagree": 0, "too_close_to_tell": 1}, "mean_difference": -0.04, "mean_absolute_difference_as_percent_of_the_mean_size": 14.5, "mean_absolute_difference_in_changes_between_members_as_percent_of_their_mean_size": null}, "RPBE against r²SCAN+rVV10": {"on_each_member's_sign": {"agree": 2, "disagree": 0}, "on_each_pair's_order": {"agree": 0, "disagree": 0, "too_close_to_tell": 1}, "mean_difference": -0.055, "mean_absolute_difference_as_percent_of_the_mean_size": 20.0, "mean_absolute_difference_in_changes_between_members_as_percent_of_their_mean_size": null}}}, {"quantity": "the largest rise on the whole way from the reactants to the products, any desorption included, in eV", "methods_and_checks": ["Plane-wave PAW DFT on slabs in the DFT code, with no zero-point terms. A learned potential proposed the structures, r²SCAN+rVV10 converged them, and any other method is a single point on those. This sort of step missed our check against measurements. Against 3 measured activation energies of hydrides' and HCl's sticking on Si(001) and Ge(001), with zero-point terms added and the lowest of our mechanisms for each, r²SCAN+rVV10 was off by 0.33 eV on average (98% of their mean size), and too low in each. On the same structures the error was 0.26 eV (77%) in HSE06-D3(BJ), 0.21 eV (62%) in rev-vdW-DF2, 0.19 eV (57%) in RPBE. An apparent activation energy of sticking is only a rough measure of the saddle's energy from the gas. RPBE has no dispersion term, so can put a state that dispersion binds, as it does a large adsorbed molecule, far too high. The methods' agreement is therefore also counted without it."], "members": [{"member": "GaAs, at two bonded surface atoms (bare Ga and bare As)", "note": "Its own record lists a doubt. One of its states has partly filled levels, and so no true spin state. Its reaction energy is for the product in which CBr₃ goes to the Ga atom and Br to the As atom, and its other values are for a path on which CBr₃ goes to the As atom and Br to the Ga atom.", "r²SCAN+rVV10": 0.26, "HSE06-D3(BJ)": 0.53, "rev-vdW-DF2": 0.21, "RPBE": 0.45}, {"member": "InP, at two bonded surface atoms (bare In and bare P)", "note": "Its own record lists a doubt.", "r²SCAN+rVV10": 0.29, "HSE06-D3(BJ)": 0.62, "rev-vdW-DF2": 0.26, "RPBE": 0.51}], "agreement": {"margin": 0.03, "all methods but RPBE": {"on_each_member's_sign": {"agree": 2, "disagree": 0}, "on_each_pair's_order": {"agree": 0, "disagree": 0, "too_close_to_tell": 1}}, "all methods": {"on_each_member's_sign": {"agree": 2, "disagree": 0}, "on_each_pair's_order": {"agree": 0, "disagree": 0, "too_close_to_tell": 1}}, "HSE06-D3(BJ) against r²SCAN+rVV10": {"on_each_member's_sign": {"agree": 2, "disagree": 0}, "on_each_pair's_order": {"agree": 0, "disagree": 0, "too_close_to_tell": 1}, "mean_difference": 0.3, "mean_absolute_difference_as_percent_of_the_mean_size": 109.1, "mean_absolute_difference_in_changes_between_members_as_percent_of_their_mean_size": null}, "rev-vdW-DF2 against r²SCAN+rVV10": {"on_each_member's_sign": {"agree": 2, "disagree": 0}, "on_each_pair's_order": {"agree": 0, "disagree": 0, "too_close_to_tell": 1}, "mean_difference": -0.04, "mean_absolute_difference_as_percent_of_the_mean_size": 14.5, "mean_absolute_difference_in_changes_between_members_as_percent_of_their_mean_size": null}, "RPBE against r²SCAN+rVV10": {"on_each_member's_sign": {"agree": 2, "disagree": 0}, "on_each_pair's_order": {"agree": 0, "disagree": 0, "too_close_to_tell": 1}, "mean_difference": 0.205, "mean_absolute_difference_as_percent_of_the_mean_size": 74.5, "mean_absolute_difference_in_changes_between_members_as_percent_of_their_mean_size": null}}}, {"quantity": "the saddle's energy from the gas, in eV", "methods_and_checks": ["Plane-wave PAW DFT on slabs in the DFT code, with no zero-point terms. A learned potential proposed the structures, r²SCAN+rVV10 converged them, and any other method is a single point on those. This sort of step missed our check against measurements. Against 3 measured activation energies of hydrides' and HCl's sticking on Si(001) and Ge(001), with zero-point terms added and the lowest of our mechanisms for each, r²SCAN+rVV10 was off by 0.33 eV on average (98% of their mean size), and too low in each. On the same structures the error was 0.26 eV (77%) in HSE06-D3(BJ), 0.21 eV (62%) in rev-vdW-DF2, 0.19 eV (57%) in RPBE. An apparent activation energy of sticking is only a rough measure of the saddle's energy from the gas. RPBE has no dispersion term, so can put a state that dispersion binds, as it does a large adsorbed molecule, far too high. The methods' agreement is therefore also counted without it."], "members": [{"member": "GaAs, at two bonded surface atoms (bare Ga and bare As)", "note": "Its own record lists a doubt. One of its states has partly filled levels, and so no true spin state. Its reaction energy is for the product in which CBr₃ goes to the Ga atom and Br to the As atom, and its other values are for a path on which CBr₃ goes to the As atom and Br to the Ga atom.", "r²SCAN+rVV10": -0.36, "HSE06-D3(BJ)": -0.27, "rev-vdW-DF2": -0.32, "RPBE": 0.45}, {"member": "InP, at two bonded surface atoms (bare In and bare P)", "note": "Its own record lists a doubt.", "r²SCAN+rVV10": -0.32, "HSE06-D3(BJ)": -0.11, "rev-vdW-DF2": -0.24, "RPBE": 0.51}], "agreement": {"margin": 0.03, "all methods but RPBE": {"on_each_member's_sign": {"agree": 2, "disagree": 0}, "on_each_pair's_order": {"agree": 1, "disagree": 0}}, "all methods": {"on_each_member's_sign": {"agree": 0, "disagree": 2}, "on_each_pair's_order": {"agree": 1, "disagree": 0}}, "HSE06-D3(BJ) against r²SCAN+rVV10": {"on_each_member's_sign": {"agree": 2, "disagree": 0}, "on_each_pair's_order": {"agree": 1, "disagree": 0}, "mean_difference": 0.15, "mean_absolute_difference_as_percent_of_the_mean_size": 44.1, "mean_absolute_difference_in_changes_between_members_as_percent_of_their_mean_size": 300.0}, "rev-vdW-DF2 against r²SCAN+rVV10": {"on_each_member's_sign": {"agree": 2, "disagree": 0}, "on_each_pair's_order": {"agree": 1, "disagree": 0}, "mean_difference": 0.06, "mean_absolute_difference_as_percent_of_the_mean_size": 17.6, "mean_absolute_difference_in_changes_between_members_as_percent_of_their_mean_size": 100.0}, "RPBE against r²SCAN+rVV10": {"on_each_member's_sign": {"agree": 0, "disagree": 2}, "on_each_pair's_order": {"agree": 1, "disagree": 0}, "mean_difference": 0.82, "mean_absolute_difference_as_percent_of_the_mean_size": 241.2, "mean_absolute_difference_in_changes_between_members_as_percent_of_their_mean_size": 50.0}}}, {"quantity": "the adsorption energy, in eV", "methods_and_checks": ["Plane-wave PAW DFT on slabs in the DFT code, with no zero-point terms. A learned potential proposed the structures, r²SCAN+rVV10 converged them, and any other method is a single point on those. This sort of step missed our check against measurements. Against 3 measured activation energies of hydrides' and HCl's sticking on Si(001) and Ge(001), with zero-point terms added and the lowest of our mechanisms for each, r²SCAN+rVV10 was off by 0.33 eV on average (98% of their mean size), and too low in each. On the same structures the error was 0.26 eV (77%) in HSE06-D3(BJ), 0.21 eV (62%) in rev-vdW-DF2, 0.19 eV (57%) in RPBE. An apparent activation energy of sticking is only a rough measure of the saddle's energy from the gas. RPBE has no dispersion term, so can put a state that dispersion binds, as it does a large adsorbed molecule, far too high. The methods' agreement is therefore also counted without it."], "members": [{"member": "GaAs, at two bonded surface atoms (bare Ga and bare As)", "note": "Its own record lists a doubt. One of its states has partly filled levels, and so no true spin state. Its reaction energy is for the product in which CBr₃ goes to the Ga atom and Br to the As atom, and its other values are for a path on which CBr₃ goes to the As atom and Br to the Ga atom.", "r²SCAN+rVV10": -0.62, "HSE06-D3(BJ)": -0.8, "rev-vdW-DF2": -0.53, "RPBE": 0.29}, {"member": "InP, at two bonded surface atoms (bare In and bare P)", "note": "Its own record lists a doubt.", "r²SCAN+rVV10": -0.61, "HSE06-D3(BJ)": -0.73, "rev-vdW-DF2": -0.5, "RPBE": 0.23}], "agreement": {"margin": 0.03, "all methods but RPBE": {"on_each_member's_sign": {"agree": 2, "disagree": 0}, "on_each_pair's_order": {"agree": 0, "disagree": 0, "too_close_to_tell": 1}}, "all methods": {"on_each_member's_sign": {"agree": 0, "disagree": 2}, "on_each_pair's_order": {"agree": 0, "disagree": 1}}, "HSE06-D3(BJ) against r²SCAN+rVV10": {"on_each_member's_sign": {"agree": 2, "disagree": 0}, "on_each_pair's_order": {"agree": 0, "disagree": 0, "too_close_to_tell": 1}, "mean_difference": -0.15, "mean_absolute_difference_as_percent_of_the_mean_size": 24.4, "mean_absolute_difference_in_changes_between_members_as_percent_of_their_mean_size": null}, "rev-vdW-DF2 against r²SCAN+rVV10": {"on_each_member's_sign": {"agree": 2, "disagree": 0}, "on_each_pair's_order": {"agree": 0, "disagree": 0, "too_close_to_tell": 1}, "mean_difference": 0.1, "mean_absolute_difference_as_percent_of_the_mean_size": 16.3, "mean_absolute_difference_in_changes_between_members_as_percent_of_their_mean_size": null}, "RPBE against r²SCAN+rVV10": {"on_each_member's_sign": {"agree": 0, "disagree": 2}, "on_each_pair's_order": {"agree": 0, "disagree": 0, "too_close_to_tell": 1}, "mean_difference": 0.875, "mean_absolute_difference_as_percent_of_the_mean_size": 142.3, "mean_absolute_difference_in_changes_between_members_as_percent_of_their_mean_size": null}}}, {"quantity": "the reaction energy, in eV", "methods_and_checks": ["Plane-wave PAW DFT on slabs in the DFT code, with no zero-point terms. A learned potential proposed the structures, r²SCAN+rVV10 converged them, and any other method is a single point on those. This sort of step missed our check against measurements. Against 3 measured activation energies of hydrides' and HCl's sticking on Si(001) and Ge(001), with zero-point terms added and the lowest of our mechanisms for each, r²SCAN+rVV10 was off by 0.33 eV on average (98% of their mean size), and too low in each. On the same structures the error was 0.26 eV (77%) in HSE06-D3(BJ), 0.21 eV (62%) in rev-vdW-DF2, 0.19 eV (57%) in RPBE. An apparent activation energy of sticking is only a rough measure of the saddle's energy from the gas. RPBE has no dispersion term, so can put a state that dispersion binds, as it does a large adsorbed molecule, far too high. The methods' agreement is therefore also counted without it."], "members": [{"member": "GaAs, at two bonded surface atoms (bare Ga and bare As)", "note": "Its own record lists a doubt. One of its states has partly filled levels, and so no true spin state. Its reaction energy is for the product in which CBr₃ goes to the Ga atom and Br to the As atom, and its other values are for a path on which CBr₃ goes to the As atom and Br to the Ga atom.", "r²SCAN+rVV10": -1.24, "HSE06-D3(BJ)": -1.46, "rev-vdW-DF2": -1.01, "RPBE": 0.02}, {"member": "InP, at two bonded surface atoms (bare In and bare P)", "note": "Its own record lists a doubt.", "r²SCAN+rVV10": -1.35, "HSE06-D3(BJ)": -1.52, "rev-vdW-DF2": -1.13, "RPBE": -0.05}], "agreement": {"margin": 0.03, "all methods but RPBE": {"on_each_member's_sign": {"agree": 2, "disagree": 0}, "on_each_pair's_order": {"agree": 1, "disagree": 0}}, "all methods": {"on_each_member's_sign": {"agree": 1, "disagree": 0, "too_close_to_tell": 1}, "on_each_pair's_order": {"agree": 1, "disagree": 0}}, "HSE06-D3(BJ) against r²SCAN+rVV10": {"on_each_member's_sign": {"agree": 2, "disagree": 0}, "on_each_pair's_order": {"agree": 1, "disagree": 0}, "mean_difference": -0.195, "mean_absolute_difference_as_percent_of_the_mean_size": 15.1, "mean_absolute_difference_in_changes_between_members_as_percent_of_their_mean_size": 45.5}, "rev-vdW-DF2 against r²SCAN+rVV10": {"on_each_member's_sign": {"agree": 2, "disagree": 0}, "on_each_pair's_order": {"agree": 1, "disagree": 0}, "mean_difference": 0.225, "mean_absolute_difference_as_percent_of_the_mean_size": 17.4, "mean_absolute_difference_in_changes_between_members_as_percent_of_their_mean_size": 9.1}, "RPBE against r²SCAN+rVV10": {"on_each_member's_sign": {"agree": 1, "disagree": 0, "too_close_to_tell": 1}, "on_each_pair's_order": {"agree": 1, "disagree": 0}, "mean_difference": 1.28, "mean_absolute_difference_as_percent_of_the_mean_size": 98.8, "mean_absolute_difference_in_changes_between_members_as_percent_of_their_mean_size": 36.4}}}]}